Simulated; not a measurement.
{"formula": "RhGaAl4", "space_group": "I4_1/amd", "property": "electric field gradients and quadrupole couplings", "method": {"name": "r²SCAN", "program": "dft", "known_error": "In our tests on 74 crystals, 83 quadrupole couplings of various elements lay typically 10% from the measured ones, and within 25% four times in five, though small ones can be far off."}, "notes": ["The gradients are for atoms at rest. Vzz is the tensor's principal value of largest size. A coupling is the size of eQVzz/h, for the isotope's tabulated quadrupole moment Q (Stone, IAEA, INDC(NDS)-0833, 2021)."], "caution": "Some of these results are doubtful; see the notes after them.", "values": {"sites": {"Rh": {"Vzz_1e21_V_per_m2": null}, "Ga": {"Vzz_1e21_V_per_m2": 1.09, "asymmetry": 0.0, "isotope": "69Ga", "quadrupole_coupling_size_MHz": 4.51, "highest_NQR_line_MHz": 2.25}, "Al": {"Vzz_1e21_V_per_m2": -2.1, "asymmetry": 0.81, "Vzz_axis": "at 34° to its shortest bond (to Rh)", "isotope": "27Al", "quadrupole_coupling_size_MHz": 7.46, "highest_NQR_line_MHz": 2.04}}}, "structure": {"origin_choice": 2, "cell": {"a": 5.951, "c": 11.746}, "sites": [["Rh", "4a", 0, 0.75, 0.125], ["Ga", "4b", 0, 0.25, 0.375], ["Al", "16f", 0.2327, 0, 0]], "relaxed_in": "r²SCAN", "starting_structure": "a calculated one from the Alexandria database"}, "ground_state": {"method": "r²SCAN", "program": "dft", "energy_above_hull_meV_per_atom": 21, "magnetic_order": "none"}, "notes_on_the_results": {"notes": ["In 10²¹ V/m², Vzz comes out as +0.08 (asymmetry 0.00) at Rh. That isn't given as a value, since it changes much with the k-points.", "By Löwdin's projections, Al's p orbital along the axis of Vzz holds 0.72 electrons, and the two across it 0.61 each on average. These counts move charge from anions to cations, so they compare only between sites with like neighbours, and to about 0.03 electron. In our tests an imbalance of under 0.2 electron followed the gradient poorly.", "At Ga, a coarser mesh of k-points may change the gradient by up to a quarter, or by 0.04 × 10²¹ V/m² where it is small.", "Where the asymmetry is near 1, Vzz's sign and axis say little."]}, "run_times": {"this_property": ["r²SCAN single point with electric field gradients (12 atoms, 972 k-points): 8 s on 16 vCPUs (AMD EPYC).", "r²SCAN single point with electric field gradients (12 atoms, 432 k-points): 11 s on 4 vCPUs (AMD EPYC).", "r²SCAN single point (12 atoms, 432 k-points): 18 s on 4 vCPUs (AMD EPYC).", "Together these used 4.1 vCPU-minutes."]}}